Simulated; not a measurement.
{"series": "A molecule breaks one of a surface atom's bonds (the etchant: H₂O; the proton's relay: none; the surface: amorphous SiO₂ with 4.1 F per nm²; the site: 2; the atom's end groups at first: F₂; the kind of bond: one to the solid; the earlier steps' gas: HF)", "what_changes": "the number of earlier steps on that atom", "about": "These values are gathered from the members' own records, and the series may have further members that aren't given here. A pair of members is compared in the methods that have both. The methods disagree on it if two put it in opposite orders, each by more than any stated margin, and it's otherwise too close to tell if one is within that margin. Signs are counted likewise. A percentage is null where the mean size is within the margin. Agreement between methods doesn't show that they're right.", "quantities": [{"quantity": "the barrier from the lowest earlier minimum on the surface to the saddle, in eV", "methods_and_checks": ["Plane-wave PAW DFT on slabs in VASP 6.6.1, with no zero-point terms. A learned potential proposed the structures, r²SCAN+rVV10 converged them, and any other method is a single point on those. Where 17 saddles from the same search were set against experiments, mostly for small molecules on silicon and metals, r²SCAN+rVV10's energy from the gas was off by 0.38 eV on average (70% of their mean size), and too low in 16. Against seven measured activation energies of eliminations from silanes, halodisilanes and germanes in the gas, r²SCAN+rVV10 with zero-point terms was off by 0.18 eV on average (8%), and missed our mark on the changes between like reactions (0.28 eV off, or about 100% of their mean size). On those molecules ωB97M-V (7%) and CCSD(T) (5%) met our marks. The highest step of one atom's removal didn't predict the measured activation energies of eight whole etches of Si and SiO₂, and missed our mark. Three of those, all by halogens or their atoms, had a stage for which no path to a stable product was found, and the other five were off by 0.8 eV on average (about 80%). These checks, and any counts of repeated searches, are from calculations in our DFT code, another code. The quickest 26 of 28 steps that were searched afresh in both codes had the same sort of outcome, though in one a search found only a part of the path. Their r²SCAN+rVV10 barriers and other energies differed by a mean 0.018 eV (under 2%), and by at most 0.05 eV but for two reaction energies (0.13 and 0.28 eV), whose searches probably found different products. The other 2 weren't compared. RPBE has no dispersion term, so can put a state that dispersion binds, as it does a large adsorbed molecule, far too high. The methods' agreement is therefore also counted without it. A value “on a cluster” is a hybrid's on the slab, corrected to the named method on a cluster that is cut from it, and so isn't independent of that hybrid's."], "members": [{"member": "0, (*O)₂SiF₂, bond to *O (a back bond)", "note": "Its own record lists a doubt.", "r²SCAN+rVV10": 1.18, "CCSD(T) on a cluster": 1.33, "HSE06-D3(BJ)": 1.18, "rev-vdW-DF2": 1.09, "RPBE": 1.06, "ωB97M-V on a cluster": 1.23}, {"member": "1, (*O)SiF₃, bond to *O (a back bond)", "note": "Its own record lists a doubt.", "r²SCAN+rVV10": 0.95, "CCSD(T) on a cluster": 1.11, "HSE06-D3(BJ)": 0.94, "rev-vdW-DF2": 0.86, "RPBE": 1.02, "ωB97M-V on a cluster": 1.01}], "agreement": {"margin": 0.03, "all methods but CCSD(T) on a cluster and RPBE and ωB97M-V on a cluster": {"on_each_member's_sign": {"agree": 2, "disagree": 0}, "on_each_pair's_order": {"agree": 1, "disagree": 0}}, "all methods": {"on_each_member's_sign": {"agree": 2, "disagree": 0}, "on_each_pair's_order": {"agree": 1, "disagree": 0}}, "HSE06-D3(BJ) against r²SCAN+rVV10": {"on_each_member's_sign": {"agree": 2, "disagree": 0}, "on_each_pair's_order": {"agree": 1, "disagree": 0}, "mean_difference": -0.005, "mean_absolute_difference_as_percent_of_the_mean_size": 0.5, "mean_absolute_difference_in_changes_between_members_as_percent_of_their_mean_size": 4.3}, "rev-vdW-DF2 against r²SCAN+rVV10": {"on_each_member's_sign": {"agree": 2, "disagree": 0}, "on_each_pair's_order": {"agree": 1, "disagree": 0}, "mean_difference": -0.09, "mean_absolute_difference_as_percent_of_the_mean_size": 8.5, "mean_absolute_difference_in_changes_between_members_as_percent_of_their_mean_size": 0.0}, "CCSD(T) on a cluster against r²SCAN+rVV10": {"on_each_member's_sign": {"agree": 2, "disagree": 0}, "on_each_pair's_order": {"agree": 1, "disagree": 0}, "mean_difference": 0.155, "mean_absolute_difference_as_percent_of_the_mean_size": 14.6, "mean_absolute_difference_in_changes_between_members_as_percent_of_their_mean_size": 4.3}, "RPBE against r²SCAN+rVV10": {"on_each_member's_sign": {"agree": 2, "disagree": 0}, "on_each_pair's_order": {"agree": 1, "disagree": 0}, "mean_difference": -0.025, "mean_absolute_difference_as_percent_of_the_mean_size": 8.9, "mean_absolute_difference_in_changes_between_members_as_percent_of_their_mean_size": 82.6}, "ωB97M-V on a cluster against r²SCAN+rVV10": {"on_each_member's_sign": {"agree": 2, "disagree": 0}, "on_each_pair's_order": {"agree": 1, "disagree": 0}, "mean_difference": 0.055, "mean_absolute_difference_as_percent_of_the_mean_size": 5.2, "mean_absolute_difference_in_changes_between_members_as_percent_of_their_mean_size": 4.3}}}, {"quantity": "the largest rise on the whole way from the reactants to the products, any desorption included, in eV", "methods_and_checks": ["Plane-wave PAW DFT on slabs in VASP 6.6.1, with no zero-point terms. A learned potential proposed the structures, r²SCAN+rVV10 converged them, and any other method is a single point on those. Where 17 saddles from the same search were set against experiments, mostly for small molecules on silicon and metals, r²SCAN+rVV10's energy from the gas was off by 0.38 eV on average (70% of their mean size), and too low in 16. Against seven measured activation energies of eliminations from silanes, halodisilanes and germanes in the gas, r²SCAN+rVV10 with zero-point terms was off by 0.18 eV on average (8%), and missed our mark on the changes between like reactions (0.28 eV off, or about 100% of their mean size). On those molecules ωB97M-V (7%) and CCSD(T) (5%) met our marks. The highest step of one atom's removal didn't predict the measured activation energies of eight whole etches of Si and SiO₂, and missed our mark. Three of those, all by halogens or their atoms, had a stage for which no path to a stable product was found, and the other five were off by 0.8 eV on average (about 80%). These checks, and any counts of repeated searches, are from calculations in our DFT code, another code. The quickest 26 of 28 steps that were searched afresh in both codes had the same sort of outcome, though in one a search found only a part of the path. Their r²SCAN+rVV10 barriers and other energies differed by a mean 0.018 eV (under 2%), and by at most 0.05 eV but for two reaction energies (0.13 and 0.28 eV), whose searches probably found different products. The other 2 weren't compared. RPBE has no dispersion term, so can put a state that dispersion binds, as it does a large adsorbed molecule, far too high. The methods' agreement is therefore also counted without it. A value “on a cluster” is a hybrid's on the slab, corrected to the named method on a cluster that is cut from it, and so isn't independent of that hybrid's."], "members": [{"member": "0, (*O)₂SiF₂, bond to *O (a back bond)", "note": "Its own record lists a doubt.", "r²SCAN+rVV10": 1.18, "CCSD(T) on a cluster": 1.33, "HSE06-D3(BJ)": 1.18, "rev-vdW-DF2": 1.09, "RPBE": 1.2, "ωB97M-V on a cluster": 1.23}, {"member": "1, (*O)SiF₃, bond to *O (a back bond)", "note": "Its own record lists a doubt.", "r²SCAN+rVV10": 0.95, "CCSD(T) on a cluster": 1.11, "HSE06-D3(BJ)": 0.94, "rev-vdW-DF2": 0.86, "RPBE": 1.07, "ωB97M-V on a cluster": 1.01}], "agreement": {"margin": 0.03, "all methods but CCSD(T) on a cluster and RPBE and ωB97M-V on a cluster": {"on_each_member's_sign": {"agree": 2, "disagree": 0}, "on_each_pair's_order": {"agree": 1, "disagree": 0}}, "all methods": {"on_each_member's_sign": {"agree": 2, "disagree": 0}, "on_each_pair's_order": {"agree": 1, "disagree": 0}}, "HSE06-D3(BJ) against r²SCAN+rVV10": {"on_each_member's_sign": {"agree": 2, "disagree": 0}, "on_each_pair's_order": {"agree": 1, "disagree": 0}, "mean_difference": -0.005, "mean_absolute_difference_as_percent_of_the_mean_size": 0.5, "mean_absolute_difference_in_changes_between_members_as_percent_of_their_mean_size": 4.3}, "rev-vdW-DF2 against r²SCAN+rVV10": {"on_each_member's_sign": {"agree": 2, "disagree": 0}, "on_each_pair's_order": {"agree": 1, "disagree": 0}, "mean_difference": -0.09, "mean_absolute_difference_as_percent_of_the_mean_size": 8.5, "mean_absolute_difference_in_changes_between_members_as_percent_of_their_mean_size": 0.0}, "CCSD(T) on a cluster against r²SCAN+rVV10": {"on_each_member's_sign": {"agree": 2, "disagree": 0}, "on_each_pair's_order": {"agree": 1, "disagree": 0}, "mean_difference": 0.155, "mean_absolute_difference_as_percent_of_the_mean_size": 14.6, "mean_absolute_difference_in_changes_between_members_as_percent_of_their_mean_size": 4.3}, "RPBE against r²SCAN+rVV10": {"on_each_member's_sign": {"agree": 2, "disagree": 0}, "on_each_pair's_order": {"agree": 1, "disagree": 0}, "mean_difference": 0.07, "mean_absolute_difference_as_percent_of_the_mean_size": 6.6, "mean_absolute_difference_in_changes_between_members_as_percent_of_their_mean_size": 43.5}, "ωB97M-V on a cluster against r²SCAN+rVV10": {"on_each_member's_sign": {"agree": 2, "disagree": 0}, "on_each_pair's_order": {"agree": 1, "disagree": 0}, "mean_difference": 0.055, "mean_absolute_difference_as_percent_of_the_mean_size": 5.2, "mean_absolute_difference_in_changes_between_members_as_percent_of_their_mean_size": 4.3}}}, {"quantity": "the saddle's energy from the gas, in eV", "methods_and_checks": ["Plane-wave PAW DFT on slabs in VASP 6.6.1, with no zero-point terms. A learned potential proposed the structures, r²SCAN+rVV10 converged them, and any other method is a single point on those. Where 17 saddles from the same search were set against experiments, mostly for small molecules on silicon and metals, r²SCAN+rVV10's energy from the gas was off by 0.38 eV on average (70% of their mean size), and too low in 16. Against seven measured activation energies of eliminations from silanes, halodisilanes and germanes in the gas, r²SCAN+rVV10 with zero-point terms was off by 0.18 eV on average (8%), and missed our mark on the changes between like reactions (0.28 eV off, or about 100% of their mean size). On those molecules ωB97M-V (7%) and CCSD(T) (5%) met our marks. The highest step of one atom's removal didn't predict the measured activation energies of eight whole etches of Si and SiO₂, and missed our mark. Three of those, all by halogens or their atoms, had a stage for which no path to a stable product was found, and the other five were off by 0.8 eV on average (about 80%). These checks, and any counts of repeated searches, are from calculations in our DFT code, another code. The quickest 26 of 28 steps that were searched afresh in both codes had the same sort of outcome, though in one a search found only a part of the path. Their r²SCAN+rVV10 barriers and other energies differed by a mean 0.018 eV (under 2%), and by at most 0.05 eV but for two reaction energies (0.13 and 0.28 eV), whose searches probably found different products. The other 2 weren't compared. RPBE has no dispersion term, so can put a state that dispersion binds, as it does a large adsorbed molecule, far too high. The methods' agreement is therefore also counted without it. A value “on a cluster” is a hybrid's on the slab, corrected to the named method on a cluster that is cut from it, and so isn't independent of that hybrid's."], "members": [{"member": "0, (*O)₂SiF₂, bond to *O (a back bond)", "note": "Its own record lists a doubt.", "r²SCAN+rVV10": 0.81, "CCSD(T) on a cluster": 1.05, "HSE06-D3(BJ)": 0.88, "rev-vdW-DF2": 0.78, "RPBE": 1.2, "ωB97M-V on a cluster": 0.93}, {"member": "1, (*O)SiF₃, bond to *O (a back bond)", "note": "Its own record lists a doubt.", "r²SCAN+rVV10": 0.59, "CCSD(T) on a cluster": 0.84, "HSE06-D3(BJ)": 0.67, "rev-vdW-DF2": 0.59, "RPBE": 1.07, "ωB97M-V on a cluster": 0.71}], "agreement": {"margin": 0.03, "all methods but CCSD(T) on a cluster and RPBE and ωB97M-V on a cluster": {"on_each_member's_sign": {"agree": 2, "disagree": 0}, "on_each_pair's_order": {"agree": 1, "disagree": 0}}, "all methods": {"on_each_member's_sign": {"agree": 2, "disagree": 0}, "on_each_pair's_order": {"agree": 1, "disagree": 0}}, "HSE06-D3(BJ) against r²SCAN+rVV10": {"on_each_member's_sign": {"agree": 2, "disagree": 0}, "on_each_pair's_order": {"agree": 1, "disagree": 0}, "mean_difference": 0.075, "mean_absolute_difference_as_percent_of_the_mean_size": 10.7, "mean_absolute_difference_in_changes_between_members_as_percent_of_their_mean_size": 4.5}, "rev-vdW-DF2 against r²SCAN+rVV10": {"on_each_member's_sign": {"agree": 2, "disagree": 0}, "on_each_pair's_order": {"agree": 1, "disagree": 0}, "mean_difference": -0.015, "mean_absolute_difference_as_percent_of_the_mean_size": 2.1, "mean_absolute_difference_in_changes_between_members_as_percent_of_their_mean_size": 13.6}, "CCSD(T) on a cluster against r²SCAN+rVV10": {"on_each_member's_sign": {"agree": 2, "disagree": 0}, "on_each_pair's_order": {"agree": 1, "disagree": 0}, "mean_difference": 0.245, "mean_absolute_difference_as_percent_of_the_mean_size": 35.0, "mean_absolute_difference_in_changes_between_members_as_percent_of_their_mean_size": 4.5}, "RPBE against r²SCAN+rVV10": {"on_each_member's_sign": {"agree": 2, "disagree": 0}, "on_each_pair's_order": {"agree": 1, "disagree": 0}, "mean_difference": 0.435, "mean_absolute_difference_as_percent_of_the_mean_size": 62.1, "mean_absolute_difference_in_changes_between_members_as_percent_of_their_mean_size": 40.9}, "ωB97M-V on a cluster against r²SCAN+rVV10": {"on_each_member's_sign": {"agree": 2, "disagree": 0}, "on_each_pair's_order": {"agree": 1, "disagree": 0}, "mean_difference": 0.12, "mean_absolute_difference_as_percent_of_the_mean_size": 17.1, "mean_absolute_difference_in_changes_between_members_as_percent_of_their_mean_size": 0.0}}}, {"quantity": "the adsorption energy, in eV", "methods_and_checks": ["Plane-wave PAW DFT on slabs in VASP 6.6.1, with no zero-point terms. A learned potential proposed the structures, r²SCAN+rVV10 converged them, and any other method is a single point on those. Where 17 saddles from the same search were set against experiments, mostly for small molecules on silicon and metals, r²SCAN+rVV10's energy from the gas was off by 0.38 eV on average (70% of their mean size), and too low in 16. Against seven measured activation energies of eliminations from silanes, halodisilanes and germanes in the gas, r²SCAN+rVV10 with zero-point terms was off by 0.18 eV on average (8%), and missed our mark on the changes between like reactions (0.28 eV off, or about 100% of their mean size). On those molecules ωB97M-V (7%) and CCSD(T) (5%) met our marks. The highest step of one atom's removal didn't predict the measured activation energies of eight whole etches of Si and SiO₂, and missed our mark. Three of those, all by halogens or their atoms, had a stage for which no path to a stable product was found, and the other five were off by 0.8 eV on average (about 80%). These checks, and any counts of repeated searches, are from calculations in our DFT code, another code. The quickest 26 of 28 steps that were searched afresh in both codes had the same sort of outcome, though in one a search found only a part of the path. Their r²SCAN+rVV10 barriers and other energies differed by a mean 0.018 eV (under 2%), and by at most 0.05 eV but for two reaction energies (0.13 and 0.28 eV), whose searches probably found different products. The other 2 weren't compared. RPBE has no dispersion term, so can put a state that dispersion binds, as it does a large adsorbed molecule, far too high. The methods' agreement is therefore also counted without it. A value “on a cluster” is a hybrid's on the slab, corrected to the named method on a cluster that is cut from it, and so isn't independent of that hybrid's."], "members": [{"member": "0, (*O)₂SiF₂, bond to *O (a back bond)", "note": "Its own record lists a doubt.", "r²SCAN+rVV10": -0.37, "CCSD(T) on a cluster": -0.28, "HSE06-D3(BJ)": -0.3, "rev-vdW-DF2": -0.31, "RPBE": 0.15, "ωB97M-V on a cluster": -0.3}, {"member": "1, (*O)SiF₃, bond to *O (a back bond)", "note": "Its own record lists a doubt.", "r²SCAN+rVV10": -0.36, "CCSD(T) on a cluster": -0.27, "HSE06-D3(BJ)": -0.26, "rev-vdW-DF2": -0.27, "RPBE": 0.05, "ωB97M-V on a cluster": -0.3}], "agreement": {"margin": 0.03, "all methods but CCSD(T) on a cluster and RPBE and ωB97M-V on a cluster": {"on_each_member's_sign": {"agree": 2, "disagree": 0}, "on_each_pair's_order": {"agree": 0, "disagree": 0, "too_close_to_tell": 1}}, "all methods": {"on_each_member's_sign": {"agree": 0, "disagree": 2}, "on_each_pair's_order": {"agree": 0, "disagree": 1}}, "HSE06-D3(BJ) against r²SCAN+rVV10": {"on_each_member's_sign": {"agree": 2, "disagree": 0}, "on_each_pair's_order": {"agree": 0, "disagree": 0, "too_close_to_tell": 1}, "mean_difference": 0.085, "mean_absolute_difference_as_percent_of_the_mean_size": 23.3, "mean_absolute_difference_in_changes_between_members_as_percent_of_their_mean_size": null}, "rev-vdW-DF2 against r²SCAN+rVV10": {"on_each_member's_sign": {"agree": 2, "disagree": 0}, "on_each_pair's_order": {"agree": 0, "disagree": 0, "too_close_to_tell": 1}, "mean_difference": 0.075, "mean_absolute_difference_as_percent_of_the_mean_size": 20.5, "mean_absolute_difference_in_changes_between_members_as_percent_of_their_mean_size": null}, "CCSD(T) on a cluster against r²SCAN+rVV10": {"on_each_member's_sign": {"agree": 2, "disagree": 0}, "on_each_pair's_order": {"agree": 0, "disagree": 0, "too_close_to_tell": 1}, "mean_difference": 0.09, "mean_absolute_difference_as_percent_of_the_mean_size": 24.7, "mean_absolute_difference_in_changes_between_members_as_percent_of_their_mean_size": null}, "RPBE against r²SCAN+rVV10": {"on_each_member's_sign": {"agree": 0, "disagree": 2}, "on_each_pair's_order": {"agree": 0, "disagree": 0, "too_close_to_tell": 1}, "mean_difference": 0.465, "mean_absolute_difference_as_percent_of_the_mean_size": 127.4, "mean_absolute_difference_in_changes_between_members_as_percent_of_their_mean_size": null}, "ωB97M-V on a cluster against r²SCAN+rVV10": {"on_each_member's_sign": {"agree": 2, "disagree": 0}, "on_each_pair's_order": {"agree": 0, "disagree": 0, "too_close_to_tell": 1}, "mean_difference": 0.065, "mean_absolute_difference_as_percent_of_the_mean_size": 17.8, "mean_absolute_difference_in_changes_between_members_as_percent_of_their_mean_size": null}}}, {"quantity": "the reaction energy, in eV", "methods_and_checks": ["Plane-wave PAW DFT on slabs in VASP 6.6.1, with no zero-point terms. A learned potential proposed the structures, r²SCAN+rVV10 converged them, and any other method is a single point on those. Where 17 saddles from the same search were set against experiments, mostly for small molecules on silicon and metals, r²SCAN+rVV10's energy from the gas was off by 0.38 eV on average (70% of their mean size), and too low in 16. Against seven measured activation energies of eliminations from silanes, halodisilanes and germanes in the gas, r²SCAN+rVV10 with zero-point terms was off by 0.18 eV on average (8%), and missed our mark on the changes between like reactions (0.28 eV off, or about 100% of their mean size). On those molecules ωB97M-V (7%) and CCSD(T) (5%) met our marks. The highest step of one atom's removal didn't predict the measured activation energies of eight whole etches of Si and SiO₂, and missed our mark. Three of those, all by halogens or their atoms, had a stage for which no path to a stable product was found, and the other five were off by 0.8 eV on average (about 80%). These checks, and any counts of repeated searches, are from calculations in our DFT code, another code. The quickest 26 of 28 steps that were searched afresh in both codes had the same sort of outcome, though in one a search found only a part of the path. Their r²SCAN+rVV10 barriers and other energies differed by a mean 0.018 eV (under 2%), and by at most 0.05 eV but for two reaction energies (0.13 and 0.28 eV), whose searches probably found different products. The other 2 weren't compared. RPBE has no dispersion term, so can put a state that dispersion binds, as it does a large adsorbed molecule, far too high. The methods' agreement is therefore also counted without it. A value “on a cluster” is a hybrid's on the slab, corrected to the named method on a cluster that is cut from it, and so isn't independent of that hybrid's."], "members": [{"member": "0, (*O)₂SiF₂, bond to *O (a back bond)", "note": "Its own record lists a doubt. It's to the lowest product found, which is at another bond or site than the path. The path's own is -0.09 eV in r²SCAN+rVV10.", "r²SCAN+rVV10": -0.3, "HSE06-D3(BJ)": -0.27, "rev-vdW-DF2": -0.3, "RPBE": -0.12}, {"member": "1, (*O)SiF₃, bond to *O (a back bond)", "note": "Its own record lists a doubt. It's to the lowest product found. The path's own is +0.15 eV in r²SCAN+rVV10.", "r²SCAN+rVV10": 0.09, "HSE06-D3(BJ)": 0.08, "rev-vdW-DF2": 0.02, "RPBE": -0.27}], "agreement": {"margin": 0.03, "all methods but RPBE": {"on_each_member's_sign": {"agree": 1, "disagree": 0, "too_close_to_tell": 1}, "on_each_pair's_order": {"agree": 1, "disagree": 0}}, "all methods": {"on_each_member's_sign": {"agree": 1, "disagree": 1}, "on_each_pair's_order": {"agree": 0, "disagree": 1}}, "HSE06-D3(BJ) against r²SCAN+rVV10": {"on_each_member's_sign": {"agree": 2, "disagree": 0}, "on_each_pair's_order": {"agree": 1, "disagree": 0}, "mean_difference": 0.01, "mean_absolute_difference_as_percent_of_the_mean_size": 10.3, "mean_absolute_difference_in_changes_between_members_as_percent_of_their_mean_size": 10.3}, "rev-vdW-DF2 against r²SCAN+rVV10": {"on_each_member's_sign": {"agree": 1, "disagree": 0, "too_close_to_tell": 1}, "on_each_pair's_order": {"agree": 1, "disagree": 0}, "mean_difference": -0.035, "mean_absolute_difference_as_percent_of_the_mean_size": 17.9, "mean_absolute_difference_in_changes_between_members_as_percent_of_their_mean_size": 17.9}, "RPBE against r²SCAN+rVV10": {"on_each_member's_sign": {"agree": 1, "disagree": 1}, "on_each_pair's_order": {"agree": 0, "disagree": 1}, "mean_difference": -0.09, "mean_absolute_difference_as_percent_of_the_mean_size": 138.5, "mean_absolute_difference_in_changes_between_members_as_percent_of_their_mean_size": 138.5}}}]}